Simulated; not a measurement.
{"formula": "Ba4TiSb4", "space_group": "P4_2/nmc", "property": "point defect", "of": {"defect": "interstitial Ti"}, "method": {"name": "HSE06 supercell at one k-point, with the atoms held where r²SCAN+rVV10 left them after a search in PBEsol, and corrected for its size", "program": "VASP 6.6.1, with our DFT code for the band gap and the permittivities, and pydefect 0.10.1 for the correction"}, "notes": ["Charges from +4 to −2 were calculated, in a supercell of 54 atoms whose images lie 10.0 Å apart. There, at one mean-value k-point, away from Γ, VASP relaxed 18 defect structures with PBEsol, and then, with r²SCAN+rVV10, the best at each charge that the defect held. A relaxation stops, often at its first step in the second functional, once it is predicted to gain under 4 meV more in the first or 8 meV in the second, and that gain is counted. One that runs out of steps may have up to 50 meV left. The size correction (after Kumagai and Oba) uses a static permittivity of 16.5 to 17.0 by axis.", "Where Ti has a partly filled d or f shell, its levels are less sure, since its structures and spins come from semilocal functionals, and a hybrid too can misplace such a shell.", "Each charge's spin was chosen at a k-point that splits degenerate levels, and in PBEsol unless another came close there, so a higher one may be the true one. Only its likeliest places were calculated, so a lower one may have been missed. Only the nearest neighbours are listed, so longer bonds may be left out.", "The remaining notes are on the crystal's structure and ground state.", "Without spin–orbit coupling, a narrow gap in r²SCAN+rVV10 of a compound of Sb, Te, Hg or Tl can be too wide as well as too narrow.", "With spin–orbit coupling a gap in r²SCAN+rVV10 is usually too narrow, so it needn't be nearer the real one than the gap without."], "caution": "Some of these results are doubtful; see the notes after them.", "values": {"host_band_gap_eV": 1.09, "stable_charges": [2, 1, 0], "further_charges_may_be_stable": true, "transition_levels": [{"charges": "+2/+1", "above_valence_band_eV": 0.76, "below_conduction_band_eV": 0.33}, {"charges": "+1/0", "above_valence_band_eV": null, "below_conduction_band_eV": null}]}, "structure": {"origin_choice": 2, "cell": {"a": 9.975, "c": 7.267}, "sites": [["Ba", "8g", 0.25, 0.0228, 0.5653], ["Ti", "2a", 0.75, 0.25, 0.75], ["Sb", "8g", 0.25, 0.5249, 0.0484]], "relaxed_in": "r²SCAN+rVV10", "starting_structure": "a calculated one from the Alexandria database"}, "ground_state": {"method": "r²SCAN+rVV10", "program": "our DFT code", "energy_above_hull_meV_per_atom": 17, "magnetic_order": "none"}, "notes_on_the_results": {"notes": ["VASP then ran HSE06 on seven of the defect's structures and on the perfect cell, with the atoms held. Those are the states that were stable in r²SCAN or might become so, with any other spin that lay lowest in PBEsol but that neither of the two could hold, and the hybrid hasn't tested any other charge. The valence-band top is the perfect cell's highest level, moved by r²SCAN's step from its k-point to the true top, and the gap of 1.1 eV is HSE06's by our DFT code. These values leave out spin–orbit coupling, which narrows the ground state's gap by 0.15 eV.", "As the Fermi level rises through the gap, the defect's charge goes from +2 to +1, then 0. (+2/+1) lies 0.76 eV above the valence-band top and 0.33 eV below the conduction-band bottom. (+1/0) isn't settled: at a charge of 0, a further electron may well be held like the one before it, but this method can't show by how much. It isn't known whether the defect can turn negative.", "Counting from the valence-band top, the study from r²SCAN+rVV10's energies, in the same gap, has (+3/+2) at 0.02 eV; (+2/+1) at 0.75 eV; (+1/0) at 0.99 eV.", "At a charge of +2, with two unpaired electrons and 48% of the atoms' spin on one Ti, it has 4 Sb at 2.81 Å and 4 Ba at 3.39 Å. At a charge of +1, with one unpaired electron and 71% of the atoms' spin on two Ti, it has 4 Sb at 2.83 Å and 4 Ba at 3.37 Å.", "In HSE06 some of the charge is in a band at a charge of −1 and −2, so those are left out.", "These further numbers aren't settled. A state at a charge of −1 isn't counted, since some of the charge is in a band. If it is counted, then by HSE06's own states, at +4, +3, +2, +1, 0, −1 and −2, (+1/−1) lies 0.04 eV below the conduction-band bottom, and (+1/0) lies 0.18 eV inside the conduction band. The energy of so spread an electron depends on the cell. At its one k-point, the perfect crystal's lowest empty level lies 0.23 eV above the conduction-band bottom, and the electron gains up to 0.06 eV by exchange with itself.", "In r²SCAN another spin lay about as low at a charge of 0. The hybrid may not have been run with that spin, so such a charge may be more stable than it seems here.", "The remaining notes are on the crystal's structure and ground state.", "Another structure of this formula, one built by analogy with a form of Ba₄TiAs₄, in space group P-43n, lies 17 meV per atom below the crystal."], "on_the_method": {"known_error": "This sort of defect wasn't checked systematically, but donors' levels deeper than 0.1 eV were 0.3 eV from measured ones on average, and anion vacancies' 0.5 eV."}}, "run_times": {"this_property": ["Our DFT code, r²SCAN single point, 2 runs (18 atoms): 16 s (16 k-points) and 27 s (54 k-points) on 4 vCPUs (AMD EPYC).", "Our DFT code, r²SCAN single point with band energies, 3 runs (18 atoms, 54 k-points): from 12 s (bands at 9 k-points) to 19 s (bands at 38 k-points) on 16 vCPUs (AMD EPYC), summing to 43 s.", "Our DFT code, HSE06 single point with band energies (18 atoms, 36 k-points, bands at 5 k-points): 5.9 min on 32 vCPUs (Intel Xeon).", "Our DFT code, r²SCAN single point with band energies (18 atoms, 36 k-points, bands at 4 k-points): 32 s on 4 vCPUs (Intel Xeon).", "Our DFT code, r²SCAN DFPT Γ-point phonons, permittivity and Born charges with their ground state (18 atoms, 54 k-points, further k-points of its own for the field's response): 1.8 min on 16 vCPUs (AMD EPYC).", "pydefect, finite-size charge corrections, 28 runs: 2 to 3 s each on 4 vCPUs, summing to 57 s.", "Its runs, timed or not, include those on the perfect crystal, and the semilocal search for the defect's structures."]}}